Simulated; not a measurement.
{"formula": "RbK2US4", "space_group": "P2/m", "property": "effective masses", "method": {"name": "r²SCAN+rVV10 without spin–orbit coupling or phonons, as the bare bands' conductivity masses, averaged over each edge's carriers at 300 K", "program": "The DFT code and BoltzTraP2 26.3.1"}, "notes": ["A carrier's mass is the harmonic mean over directions.", "The distance to the next band is the least at one k-point, among the states within 0.1 eV of the edge.", "The moments are held in their order, which a real crystal may have lost at 300 K. Another order, even of nearly the same energy, can halve or double a heavy mass.", "Values are capped at 50 mₑ. A heavier mass is only rough, and the interpolation's noise can make it far too light.", "In reality an actinide's 5f bands are much changed by spin–orbit coupling and by correlation, which are left out, so the figures for any edge that is made of them are only a rough guide.", "The remaining notes are on the crystal's structure and ground state.", "A partly filled 5f shell has several states in r²SCAN, and a calculation can end in one that is up to 0.1 eV per atom above the lowest, with another gap and another ranking of the magnetic orders.", "The ground state's moments on uranium are the spins alone, without the orbital moments that spin–orbit coupling brings. The real moments on uranium, and their order, may be quite different, or they may vanish.", "r²SCAN puts the filled 5f levels of uranium too high and the empty ones too low, so the real gap may be much wider than r²SCAN's.", "With spin–orbit coupling a gap in r²SCAN+rVV10 is usually too narrow, so it needn't be nearer the real one than the gap without.", "r²SCAN+rVV10 can choose the wrong magnetic order, or give one to a crystal that really has none."], "caution": "Some of these results are doubtful; see the notes after them.", "structure": {"cell": {"a": 7.565, "b": 4.191, "c": 7.844, "beta": 110.06}, "sites": [["Rb", "1a", 0, 0, 0], ["K", "1e", 0.5, 0.5, 0], ["K", "1g", 0.5, 0, 0.5], ["U", "1f", 0, 0.5, 0.5], ["S", "2m", 0.2055, 0, 0.6994], ["S", "2n", 0.2056, 0.5, 0.3074]], "relaxed_in": "r²SCAN+rVV10", "starting_structure": "a calculated one from the Alexandria database"}, "values": {"electron_mass_mₑ": 21, "electron_masses_by_direction_mₑ": {"along b": 8.2, "at 2° from [101]": 50, "along [10−1]": "over 50"}, "electron_density_of_states_mass_mₑ": 16, "effective_density_of_conduction_states_at_300_K_per_cm3": 1.6e+21, "distance_to_the_next_conduction_band_of_its_spin_eV": 0.0, "hole_mass_mₑ": "over 50", "hole_masses_by_direction_mₑ": {"along b": "over 50", "along a": "over 50", "normal to the ab plane": "over 50"}, "hole_density_of_states_mass_mₑ": 27, "effective_density_of_valence_states_at_300_K_per_cm3": 3.5e+21, "distance_to_the_next_valence_band_of_its_spin_eV": 0.12}, "ground_state": {"method": "r²SCAN+rVV10", "program": "dft", "energy_above_hull_meV_per_atom": 52, "magnetic_order": "antiferromagnetic"}, "notes_on_the_results": {"notes": ["Electrons: 8.15 mₑ along b, 49.8 at 2° from [101] and 540 along [10−1], with a harmonic mean of 20.7. Their density-of-states mass, with all bands and valleys, is 16.0 mₑ. At the edge's own wavevector, the next band of its spin lies 0.32 eV higher. Among the states within 0.1 eV of the edge, that vertical distance falls to zero.", "Holes: 330 mₑ along b, 4200 along a and 11000 normal to the ab plane, with a harmonic mean of 880. Their density-of-states mass, with all bands and valleys, is 26.7 mₑ. At the edge's own wavevector, the next band of its spin lies 0.54 eV lower. Among the states within 0.1 eV of the edge, that vertical distance falls to about 0.12 eV.", "HSE06 puts a band edge in another valley, so the masses may differ from these.", "The gap of these bands, 1.12 eV, is well under HSE06's, 2.22, so their edges may be other states than the real ones, or have other shapes.", "The magnetic cell is twice as large as the crystal's primitive cell. That folds the bands, so the next band can be the same one, brought from another wavevector."], "on_the_method": {"known_error": "We have no test on magnets or on bands as narrow as its electrons' and holes', whose masses depend strongly on the functional, and whose real carriers often hop as small polarons."}}, "run_times": {"this_property": ["r²SCAN+rVV10 single point with band energies, 5 runs (16 atoms, 90 k-points, spin-polarised): from 29 s (bands at 40 k-points) to 2.2 min (bands at 320 k-points) on 16 vCPUs, summing to 5.5 min.", "BoltzTraP2, band interpolation and Boltzmann transport (16 atoms, 10 bands, 453 irreducible k-points): 8 s on 4 vCPUs (AMD EPYC).", "Together these used 89 vCPU-minutes."]}}